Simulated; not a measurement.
{"formula": "NiZr3S6", "space_group": "R-3", "property": "orbital make-up of the electronic states", "method": {"name": "r²SCAN, with Löwdin's projections of the states", "program": "our DFT code", "known_error": "In our tests on 61 crystals, our DFT code and VASP agreed within 0.05 eV on a centre and 1 point on a share nine times in ten, but another choice of orbitals often changes a share by 10 to 60% of itself, and typically moves a centre by 0.1 eV, or by 0.3 for an early metal's d and 0.7 for a metal's p."}, "notes": ["Our DFT code projects the states on free atoms' orbitals, made orthogonal by Löwdin's method, and our own script averages over energy, so counts and shares are approximate.", "A shell's centre is the mean energy of the middle 80% of its filled states, over all its element's atoms, and its marks are the means around their 10% and 90% points. Its count includes its share of the bonds, so a formally empty shell has one too.", "Energies are from the Fermi level, and states are counted down to −12 eV, or −17 for Zr 4d and S 3p. A shell may have gaps between its marks, so its centre is a mean and needn't be a level. Weight in a distant band can pull a mark far out, and the centre too.", "Densities of states are of both spins, and are converged to about 5%, except beside narrow peaks and in dips. Those at the Fermi level are averaged over about 0.1 eV, so beside a steep edge they take in its tail.", "The rest of the states lies in shells that aren't named, such as most elements' outer s, or in no orbital, as between the atoms. Most metals' empty p shells aren't projected on, so their neighbours' counts and shares take in part of that weight.", "The remaining notes are on the crystal's structure and ground state.", "Without a U, r²SCAN can turn an insulating sulfide or selenide with moments into a metal, as r²SCAN did GaV₄S₈ in our tests, though most such metals had no gap in HSE06 either.", "r²SCAN can give a metal moments that are too large, or that the real one lacks, and can choose the wrong order."], "values": {"filled_shells": {"Ni 3d": {"electrons_per_atom": 8.7, "centre_eV": -2.17, "lower_mark_eV": -4.5, "upper_mark_eV": -0.9}, "Zr 4d": {"electrons_per_atom": 2.8, "centre_eV": null, "lower_mark_eV": null, "upper_mark_eV": -0.8}, "S 3p": {"electrons_per_atom": 4.6, "centre_eV": -4.12, "lower_mark_eV": -5.8, "upper_mark_eV": -2.3}}, "states_at_the_fermi_level_per_eV_per_atom": 0.34, "mean_states_per_eV_per_atom_in_ranges_from_the_fermi_level": {"−1.5 to 0 eV": 0.29, "−0.3 to 0 eV": 0.38, "0 to 0.3 eV": 0.41, "0 to 1.5 eV": 0.52}, "shares_at_the_fermi_level_percent": {"Zr 4d": 48, "Ni 3d": 30, "S 3p": 16, "the rest": 6}, "states_at_the_fermi_level_per_eV_per_atom_of_its_element": {"Ni 3d": 1.01, "Zr 4d": 0.54, "S 3p": 0.09}}, "structure": {"cell": {"a": 6.254, "c": 17.455}, "sites": [["Ni", "3a", 0, 0, 0], ["Zr", "3b", 0, 0, 0.5], ["Zr", "6c", 0, 0, 0.1742], ["S", "18f", 0.0057, 0.3244, 0.0801]], "relaxed_in": "r²SCAN", "starting_structure": "a calculated one from the Alexandria database"}, "ground_state": {"method": "r²SCAN", "program": "our DFT code", "energy_above_hull_meV_per_atom": 61, "magnetic_order": "antiferromagnetic"}, "notes_on_the_results": {"notes": ["Part of Zr 4d lies far down, among the s bands, which pull its lower mark down to −10.8 eV, and can pull its centre too, which comes out at −4.29 eV, so neither is given as a value.", "Within 1.5 eV of the Fermi level the density of states, per eV and atom and averaged over about 0.1 eV, is highest (0.90) at the lower end of that range. Unaveraged, it is under 0.002, as in a gap or a very light band, from about −0.93 to −0.58 eV."]}, "run_times": {"this_property": ["Our DFT code, r²SCAN single point with density of states (20 atoms, 144 k-points, 770-point k-mesh for the density of states, spin-polarised): 6.9 min on 16 vCPUs (AMD EPYC)."]}}